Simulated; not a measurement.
{"molecule": "CoCl2(thf)", "what": "How dichloro(tetrahydrofuran)cobalt ionises, takes up an electron and breaks into ions, in the gas", "formula": "C4H8Cl2CoO", "ligands": {"thf": "tetrahydrofuran"}, "about": "Each species is calculated as one molecule in vacuum, in its lowest form found. Molecules are chosen to fill series, and some have never been made.", "series": ["The ions of MCl2(thf), in the gas", "The ions of CoCl2L (L neutral), in the gas", "Ions by the loss of Cl from MCl2(thf), in the gas", "Ions by the loss of Cl from CoCl2L (L neutral), in the gas", "Ions by the loss of thf from MCl2(thf), in the gas", "Ions by the loss of L from CoCl2L (L neutral), in the gas"], "method": {"program": "PySCF 2.15.1, with density fitting. Our own code converges most of its orbitals, by direct minimisation, moves the atoms, and does some of its sums in a faster order.", "structures": "Relaxed in ωB97X-D3(BJ) and def2-TZVP (def2-SVP on C and H past 12 atoms), with core potentials beyond Kr, and with diffuse s and p functions for an anion. Differences of its forces gave the harmonic vibrations. Hirshfeld's charges and spins rest on spherical, spin-restricted Hartree–Fock atoms in their ground configurations, with fractional fillings.", "search": "A neutral's shapes, conformers and spins were searched with the learned potential OrbMol-v2, and then with DFT. Each ion was relaxed in its likely spins, first in def2-SVP, from the neutral's structure, from forms that the potential proposed and, with up to 8 atoms, from stretched and bent ones. It's the lowest form that any start reached, even if its bonds changed. Other isomers weren't searched for, and may lie lower.", "energies": "Differences of single points on those structures, with all electrons and scalar relativity (X2C), in x2c-TZVPPall with diffuse s, p and d functions (on H, x2c-TZVPall with a diffuse s). Each electronic state is the lowest found in ωB97X-D3(BJ), and the other methods start from it. Open shells are unrestricted, and so is a singlet where that was found to lower it. The main method is ωB97M-V, whose VV10 term is added after convergence, and B2GP-PLYP is a double hybrid. Each species has the spin that is lowest in ωB97M-V, unless all three other functionals put another lower. PBE0, and r²SCAN more so, tend to spread a hole or an extra electron too widely, which makes such ions too stable. An anion counts only if it holds its electron, in ωB97M-V and at its own structure, since the energy of one that doesn't depends on the basis.", "shared_terms": "Every method's value includes the same spin–orbit shift, from two-component X2C with Boettger's screening, in a split-valence basis, with 30% exact and 70% non-collinear Slater exchange, whose spin part is scaled where a transition metal's spin would otherwise change. In tests that scaling itself lowered a state by up to 0.14 eV (2% of an ionisation energy), and which states had it isn't recorded. The shift can also miss much of a degenerate level's lowering, which matters most in small radicals of heavy metals. Adiabatic values and thresholds are for 0 K, with the same unscaled zero-point energies. Vertical ones have none. An affinity is positive where the anion lies below the neutral.", "neutrals_whose_search_was_refined_in_PBE0-D3(BJ)_in_dft": ["CoCl2(thf)", "CoCl2", "THF"]}, "checks_against_measurements": ["On 24 measured vertical ionisation energies of transition metals' compounds (d⁰ and d¹⁰ halides and oxides, metallocenes and two carbonyls), ωB97M-V is off by a mean of 0.22 eV (2.3%), which passes the limit of 5% that was set beforehand, as do its trends. It had no case like this one, so this counts as unchecked.", "On 23 measured adiabatic ionisation energies of transition metals' compounds (small oxides, carbonyls, Cp compounds and three monofluorides), ωB97M-V is off by a mean of 0.22 eV (2.9%), which passes the limit of 5% that was set beforehand, as do its trends. It had no case like this one, so this counts as unchecked.", "On 36 measured adiabatic electron affinities of transition metals' compounds (mostly oxides and carbonyls, with only two halides), ωB97M-V is off by a mean of 0.20 eV (9.8%), which passes the limit of 12% that was set beforehand, as do its trends. It had no case like this one, so this counts as unchecked.", "On 14 measured vertical detachment energies (two thirds of them of metal halides' closed-shell anions), ωB97M-V is off by a mean of 0.13 eV (2.7%), but that is too few to judge. It gave no value for 1 more. Its mean signed error is -2.0%, and its largest is 0.22 eV. Its differences between related molecules are 17% off, and 5 of the 5 that are clearly not zero have the right sign. The other methods' mean errors are PBE0-D3(BJ) 11.1% on 14, r²SCAN-D4 15.0% on 14, B2GP-PLYP-D3(BJ) 5.4% on 14, CCSD(T) 1.2% on 14.", "On 16 measured thresholds of dissociative ionisation (of halomethanes, three hydrides and three carbonyls), ωB97M-V is off by a mean of 0.25 eV (2.1%), which passes the limit of 3% that was set beforehand, as do its trends. It had no case like this one, so this counts as unchecked.", "Vertical affinities and the other thresholds have no check of their own."], "check_of_the_search": "120 of these molecules, of up to 25 atoms, were drawn at random and calculated again from other starts, with twice the search. Of 63 main-group ones, 59 kept their ionisation energies and adiabatic affinity within 0.05 eV (about 0.5% of an ionisation energy), and in 1 a value changed by over 0.2 eV or only one search found the ion. Of 57 with a transition metal, 54 kept their ionisation energies and adiabatic affinity within 0.05 eV (about 0.5% of an ionisation energy), and in none a value changed by over 0.2 eV or only one search found the ion.", "check_in_a_second_code": "Psi4 1.11 repeated ωB97M-V's single points for 56 small molecules drawn at random, from its own first guess and with no search for the electronic state. Of 99 adiabatic ionisation energies and affinities, 88 agree within 0.02 eV (about 0.2% of an ionisation energy, or 1% of an affinity), and 9 differ by over 0.1 eV. In 8 of those Psi4's total energies are the higher, as they would be if it stopped in a higher state. The median difference is 0.3 meV. ", "doubts": ["Some of these results are doubtful; see the notes after them."], "ionisation": {"vertical_ionisation_energy": {"eV": {"ωB97M-V": 9.48, "PBE0-D3(BJ)": 9.1, "r²SCAN-D4": 8.52, "B2GP-PLYP-D3(BJ)": 9.42}, "agreement": "They agree on its sign, and span 0.96 eV (10% of ωB97M-V's).", "of_which_eV": {"spin–orbit": 0.0}}, "adiabatic_ionisation_energy": {"eV": {"ωB97M-V": 9.0, "PBE0-D3(BJ)": 8.66, "r²SCAN-D4": 8.09, "B2GP-PLYP-D3(BJ)": 8.9}, "agreement": "They agree on its sign, and span 0.91 eV (10% of ωB97M-V's).", "of_which_eV": {"zero-point": 0.02, "spin–orbit": 0.0}}, "the_ion's_relaxation_from_the_neutral's_structure_in_ωB97M-V_eV": -0.5, "the_orbital_that_is_emptied_in_ωB97M-V": {"percent_on": {"Co 3d": 78, "Cl 3p": 20}, "rms_radius_Å": 1.3, "without_that_electron_it_is_a": "quintet"}}, "attachment": {"vertical_electron_affinity": {"eV": {"ωB97M-V": 1.23, "PBE0-D3(BJ)": 1.14, "r²SCAN-D4": 1.37, "B2GP-PLYP-D3(BJ)": 1.48}, "agreement": "They agree on its sign, and span 0.34 eV (28% of ωB97M-V's).", "of_which_eV": {"spin–orbit": 0.0}}, "adiabatic_electron_affinity": {"the_ion_is": "loosely held pieces", "eV": {"ωB97M-V": 1.83, "PBE0-D3(BJ)": 1.74, "r²SCAN-D4": 1.85, "B2GP-PLYP-D3(BJ)": 1.96}, "agreement": "They agree on its sign, and span 0.22 eV (12% of ωB97M-V's).", "of_which_eV": {"zero-point": 0.04, "spin–orbit": 0.0}}, "anion's_vertical_detachment_energy": {"the_ion_is": "loosely held pieces", "eV": {"ωB97M-V": 2.98, "PBE0-D3(BJ)": 2.82, "r²SCAN-D4": 3.04, "B2GP-PLYP-D3(BJ)": 3.14}, "agreement": "They agree on its sign, and span 0.32 eV (11% of ωB97M-V's).", "of_which_eV": {"spin–orbit": 0.0}}, "the_ion's_relaxation_from_the_neutral's_structure_in_ωB97M-V_eV": -0.56, "the_extra_electron's_orbital_in_the_relaxed_anion_in_ωB97M-V": {"percent_on": {"Co 3d": 68, "Co 4s": 29}, "rms_radius_Å": 1.3, "without_that_electron_it_is_a": "quartet"}, "notes": ["CoCl2(thf)⁻ has 1 stretched or broken Co–O bond (4.79 Å). Without the long bond, its pieces are CoCl2 (Hirshfeld charge -0.88) and C4H8O (Hirshfeld charge -0.12).", "A spectrum is unlikely to show the adiabatic value, since that form is so unlike the neutral, and a barrier may lie between them."]}, "breaking": {"a_threshold_is": "The least energy that an electron has to bring, for two parts at rest in their lowest forms. An ion can appear later than that, since no barrier or rate of breaking is calculated, and attachment happens only at the molecule's resonances, which aren't calculated either. A negative threshold means that the step gives out energy. To break a bond into neutrals or an ion pair, an electron usually has to excite the molecule first, which can take several eV more than the energy given. Only the breaks that are listed were calculated, and another, such as one within a ligand or the loss of H2 or HX, may need less.", "breaks": [{"parts": [{"species": "CoCl(thf)", "name": "chloro(tetrahydrofuran)cobalt", "spins": {"CoCl(thf)": "triplet", "CoCl(thf)⁺": "quartet", "CoCl(thf)⁻": "quartet"}, "in_ωB97M-V_eV": {"adiabatic ionisation energy": 6.96, "adiabatic electron affinity, to CoCl(thf)⁻ (as loosely held pieces)": 0.34}, "notes": ["CoCl(thf)⁻ has 1 stretched or broken Co–O bond (5.59 Å). Without the long bond, its pieces are CoCl (Hirshfeld charge -0.84) and C4H8O (Hirshfeld charge -0.16).", "In the search's def2-SVP, the lowest form with the neutral's bonds is a quartet 0.4 eV higher, which may not be a minimum."]}, {"species": "Cl", "name": "chlorine atom", "spins": {"Cl": "doublet", "Cl⁺": "triplet", "Cl⁻": "singlet"}, "in_ωB97M-V_eV": {"adiabatic ionisation energy": 12.99, "adiabatic electron affinity": 3.59}}], "thresholds": [{"bond dissociation energy at 0 K": "CoCl2(thf) → CoCl(thf) + Cl", "eV": {"ωB97M-V": 3.82, "PBE0-D3(BJ)": 3.89, "r²SCAN-D4": 3.83, "B2GP-PLYP-D3(BJ)": 3.68}, "agreement": "They agree on its sign, and span 0.21 eV (5% of ωB97M-V's).", "of_which_eV": {"zero-point": -0.04, "spin–orbit": -0.04}}, {"dissociative ionisation": "e⁻ + CoCl2(thf) → CoCl(thf)⁺ + Cl + 2 e⁻", "eV": {"ωB97M-V": 10.78, "PBE0-D3(BJ)": 10.67, "r²SCAN-D4": 10.78, "B2GP-PLYP-D3(BJ)": 10.66}, "agreement": "They agree on its sign, and span 0.12 eV (1% of ωB97M-V's).", "of_which_eV": {"zero-point": -0.03, "spin–orbit": -0.04}, "dissociation_energy_of_CoCl2(thf)⁺_into_these_in_ωB97M-V_eV": 1.78}, {"dissociative ionisation": "e⁻ + CoCl2(thf) → CoCl(thf) + Cl⁺ + 2 e⁻", "eV": {"ωB97M-V": 16.81, "PBE0-D3(BJ)": 16.87, "r²SCAN-D4": 16.85, "B2GP-PLYP-D3(BJ)": 16.57}, "agreement": "They agree on its sign, and span 0.30 eV (2% of ωB97M-V's).", "of_which_eV": {"zero-point": -0.04, "spin–orbit": -0.02}, "dissociation_energy_of_CoCl2(thf)⁺_into_these_in_ωB97M-V_eV": 7.81}, {"dissociative attachment": "e⁻ + CoCl2(thf) → CoCl(thf)⁻ (as loosely held pieces) + Cl", "eV": {"ωB97M-V": 3.49, "PBE0-D3(BJ)": 3.46, "r²SCAN-D4": 3.42, "B2GP-PLYP-D3(BJ)": 3.66}, "agreement": "They agree on its sign, and span 0.24 eV (7% of ωB97M-V's).", "of_which_eV": {"zero-point": -0.07, "spin–orbit": -0.04}, "dissociation_energy_of_CoCl2(thf)⁻_into_these_in_ωB97M-V_eV": 5.31}, {"dissociative attachment": "e⁻ + CoCl2(thf) → CoCl(thf) + Cl⁻", "eV": {"ωB97M-V": 0.24, "PBE0-D3(BJ)": 0.37, "r²SCAN-D4": 0.26, "B2GP-PLYP-D3(BJ)": 0.18}, "agreement": "They agree on its sign, and span 0.19 eV (79% of ωB97M-V's).", "of_which_eV": {"zero-point": -0.04, "spin–orbit": 0.0}, "dissociation_energy_of_CoCl2(thf)⁻_into_these_in_ωB97M-V_eV": 2.06}, {"ion pair": "e⁻ + CoCl2(thf) → CoCl(thf)⁺ + Cl⁻ + e⁻", "eV": {"ωB97M-V": 7.19, "PBE0-D3(BJ)": 7.15, "r²SCAN-D4": 7.21, "B2GP-PLYP-D3(BJ)": 7.15}, "agreement": "They agree on its sign, and span 0.06 eV (1% of ωB97M-V's).", "of_which_eV": {"zero-point": -0.03, "spin–orbit": 0.0}}]}, {"parts": [{"species": "CoCl2", "name": "cobalt dichloride", "spins": {"CoCl2": "quartet", "CoCl2⁺": "quintet", "CoCl2⁻": "triplet"}, "in_ωB97M-V_eV": {"adiabatic ionisation energy": 10.82, "adiabatic electron affinity": 2.53}}, {"species": "THF", "name": "tetrahydrofuran", "spins": {"THF": "singlet", "THF⁺": "doublet"}, "in_ωB97M-V_eV": {"adiabatic ionisation energy": 9.22}, "notes": ["No form of THF⁻ was found that holds its electron and lies less than 1 eV above THF, in ωB97X-D3(BJ) and without zero-point energy."]}], "thresholds": [{"bond dissociation energy at 0 K": "CoCl2(thf) → CoCl2 + THF", "eV": {"ωB97M-V": 1.0, "PBE0-D3(BJ)": 0.99, "r²SCAN-D4": 0.98, "B2GP-PLYP-D3(BJ)": 1.08}, "agreement": "They agree on its sign, and span 0.10 eV (10% of ωB97M-V's).", "of_which_eV": {"zero-point": -0.05, "spin–orbit": 0.0}}, {"dissociative ionisation": "e⁻ + CoCl2(thf) → CoCl2⁺ + THF + 2 e⁻", "eV": {"ωB97M-V": 11.83, "PBE0-D3(BJ)": 11.38, "r²SCAN-D4": 10.94, "B2GP-PLYP-D3(BJ)": 11.7}, "agreement": "They agree on its sign, and span 0.89 eV (8% of ωB97M-V's).", "of_which_eV": {"zero-point": -0.05, "spin–orbit": 0.01}, "dissociation_energy_of_CoCl2(thf)⁺_into_these_in_ωB97M-V_eV": 2.83}, {"dissociative ionisation": "e⁻ + CoCl2(thf) → CoCl2 + THF⁺ + 2 e⁻", "eV": {"ωB97M-V": 10.23, "PBE0-D3(BJ)": 10.04, "r²SCAN-D4": 9.9, "B2GP-PLYP-D3(BJ)": 10.4}, "agreement": "They agree on its sign, and span 0.50 eV (5% of ωB97M-V's).", "of_which_eV": {"zero-point": -0.14, "spin–orbit": 0.0}, "dissociation_energy_of_CoCl2(thf)⁺_into_these_in_ωB97M-V_eV": 1.23}, {"dissociative attachment": "e⁻ + CoCl2(thf) → CoCl2⁻ + THF", "eV": {"ωB97M-V": -1.53, "PBE0-D3(BJ)": -1.44, "r²SCAN-D4": -1.54, "B2GP-PLYP-D3(BJ)": -1.62}, "agreement": "They agree on its sign, and span 0.18 eV (12% of ωB97M-V's).", "of_which_eV": {"zero-point": -0.06, "spin–orbit": 0.0}, "dissociation_energy_of_CoCl2(thf)⁻_into_these_in_ωB97M-V_eV": 0.3}, {"ion pair": "e⁻ + CoCl2(thf) → CoCl2⁻ + THF⁺ + e⁻", "eV": {"ωB97M-V": 7.7, "PBE0-D3(BJ)": 7.62, "r²SCAN-D4": 7.38, "B2GP-PLYP-D3(BJ)": 7.71}, "agreement": "They agree on its sign, and span 0.33 eV (4% of ωB97M-V's).", "of_which_eV": {"zero-point": -0.15, "spin–orbit": 0.0}}]}], "notes": ["In ωB97M-V the lowest dissociative ionisation here is e⁻ + CoCl2(thf) → CoCl2 + THF⁺ + 2 e⁻, at 10.23 eV. It's the lowest in the other methods too.", "In ωB97M-V the lowest dissociative attachment here is e⁻ + CoCl2(thf) → CoCl2⁻ + THF, at -1.53 eV. It's the lowest in the other methods too."]}, "structures": [{"species": "CoCl2(thf)", "spin": "quartet", "⟨S²⟩_in_ωB97M-V": 3.76, "in_ωB97X-D3(BJ)": {"parts": [{"part": "Co", "count": 1, "Hirshfeld_charge_e": 0.38, "Hirshfeld_spin": 2.71}, {"part": "Cl", "count": 2, "distances_Å": {"Co–Cl": 2.159}, "Hirshfeld_charge_e": -0.31, "Hirshfeld_spin": 0.12}, {"part": "thf", "count": 1, "distances_Å": {"Co–O": 2.022}, "Hirshfeld_charge_e": 0.25, "Hirshfeld_spin": 0.06}], "angles_degrees": {"Cl–Co–Cl": [152], "Cl–Co–O": [103, 105]}, "zero_point_energy_eV": 3.322, "atoms_Å": "Co 0.000 0.000 0.000; Cl -0.339 0.313 -2.110; Cl 1.084 -0.876 1.656; C -3.088 1.624 2.547; C -3.661 1.909 1.155; C -2.416 1.905 0.280; O -1.520 0.959 0.927; C -2.004 0.598 2.250; H -3.835 1.241 3.256; H -2.644 2.537 2.976; H -4.349 1.104 0.849; H -4.204 2.863 1.095; H -2.576 1.565 -0.752; H -1.912 2.884 0.262; H -1.146 0.614 2.934; H -2.402 -0.429 2.201"}}, {"species": "CoCl2(thf)⁺", "spin": "quintet", "⟨S²⟩_in_ωB97M-V": 6.02, "spins_relaxed": ["singlet", "triplet", "quintet"], "electronic_energies_of_other_low_spins_over_this_one_eV": {"triplet": {"ωB97M-V": 0.55, "PBE0-D3(BJ)": 0.67, "r²SCAN-D4": 1.13, "B2GP-PLYP-D3(BJ)": 0.64, "note": "This is a mixture of spins (⟨S²⟩ is 2.84 in ωB97M-V), so the pure triplet's gap may differ much."}}, "starts_relaxed": {"by the learned potential": 48, "by DFT": 6}, "in_ωB97X-D3(BJ)": {"parts": [{"part": "Co", "count": 1, "Hirshfeld_charge_e": 0.53, "Hirshfeld_spin": 2.92}, {"part": "Cl", "count": 2, "distances_Å": {"Co–Cl": 2.046}, "Hirshfeld_charge_e": -0.01, "Hirshfeld_spin": 0.46}, {"part": "thf", "count": 1, "distances_Å": {"Co–O": 1.886}, "Hirshfeld_charge_e": 0.49, "Hirshfeld_spin": 0.16}], "angles_degrees": {"Cl–Co–Cl": [126], "Cl–Co–O": [117]}, "zero_point_energy_eV": 3.337, "atoms_Å": "Co 0.000 0.000 0.000; Cl 0.359 0.488 -1.955; Cl 1.121 -1.277 1.141; C -2.969 1.609 2.485; C -3.611 1.811 1.109; C -2.426 1.753 0.164; O -1.500 0.791 0.825; C -1.929 0.534 2.229; H -3.691 1.288 3.249; H -2.489 2.535 2.836; H -4.325 1.003 0.884; H -4.141 2.769 1.022; H -2.641 1.356 -0.836; H -1.882 2.706 0.089; H -1.030 0.593 2.855; H -2.342 -0.485 2.245"}}, {"species": "CoCl2(thf)⁻", "spin": "triplet", "⟨S²⟩_in_ωB97M-V": 2.03, "spins_relaxed": ["singlet", "triplet", "quintet"], "starts_relaxed": {"by the learned potential": 30, "by DFT": 5}, "in_ωB97X-D3(BJ)": {"parts": [{"part": "Co", "count": 1, "Hirshfeld_charge_e": -0.05, "Hirshfeld_spin": 1.93}, {"part": "Cl", "count": 2, "distances_Å": {"Co–Cl": 2.176}, "Hirshfeld_charge_e": -0.42, "Hirshfeld_spin": 0.04}, {"part": "thf", "count": 1, "distances_Å": {"Co–O": 4.788}, "Hirshfeld_charge_e": -0.12, "Hirshfeld_spin": -0.01}], "angles_degrees": {"Cl–Co–Cl": [177], "Cl–Co–O": [67, 110]}, "zero_point_energy_eV": 3.286, "atoms_Å": "Co 0.000 0.000 0.000; Cl 1.666 -1.239 -0.654; Cl -1.647 1.298 0.576; C 1.227 2.141 -2.703; C -0.129 1.666 -3.273; C -1.087 2.829 -2.952; O -0.257 3.960 -2.678; C 0.851 3.425 -1.957; H 1.936 2.367 -3.515; H 1.685 1.389 -2.043; H -0.063 1.482 -4.358; H -0.461 0.734 -2.792; H -1.756 3.101 -3.783; H -1.692 2.591 -2.059; H 1.646 4.188 -1.942; H 0.547 3.195 -0.918"}}], "notes_on_the_results": {"doubts": ["In the reference determinant of B2GP-PLYP-D3(BJ), CoCl(thf) is a mixture of spins (⟨S²⟩ is 2.24, against 2.00 for a pure triplet), which makes B2GP-PLYP-D3(BJ) less sure.", "In the reference determinant of B2GP-PLYP-D3(BJ), CoCl2⁻ is a mixture of spins (⟨S²⟩ is 2.17, against 2.00 for a pure triplet), which makes B2GP-PLYP-D3(BJ) less sure."]}, "run_times": ["ωB97X-D3(BJ) relaxations of a neutral species, with its vibrations, and its single points in four functionals and with spin–orbit coupling, and its ions at that structure, its Hartree–Fock orbitals and its dipole in small fields, in PySCF, 2 runs (15 to 16 atoms): 2,162 to 3,768 s each on 8 vCPUs (AMD EPYC, Intel Xeon).", "search over the ions' shapes, conformers and spins, with the learned potential OrbMol-v2, 4 runs (3 to 16 atoms): 22 to 94 s each on 4 vCPUs (AMD EPYC).", "ωB97X-D3(BJ) relaxations of a cation, with its vibrations, and its single points in four functionals and with spin–orbit coupling, in PySCF, 2 runs (15 to 16 atoms): 1,299 to 2,900 s each on 8 vCPUs (AMD EPYC).", "ωB97X-D3(BJ) relaxations of an anion, with its vibrations, and its single points in four functionals and with spin–orbit coupling, in PySCF, 2 runs (15 to 16 atoms): 2,954 to 4,881 s each on 8 vCPUs (AMD EPYC, Intel Xeon).", "search over shapes, conformers and spins, with the learned potential OrbMol-v2 (15 atoms): 62 s on 4 vCPUs (AMD EPYC).", "ωB97X-D3(BJ) relaxations of a neutral species, with its vibrations, and its single points in four functionals and with spin–orbit coupling, and its ions at that structure, its Hartree–Fock orbitals and its dipole in small fields, in PySCF, 3 runs (1 to 13 atoms): 20 to 338 s each on 4 vCPUs (AMD EPYC).", "ωB97X-D3(BJ) relaxations of a cation, with its vibrations, and its single points in four functionals and with spin–orbit coupling, in PySCF, 3 runs (1 to 13 atoms): 14 to 375 s each on 4 vCPUs (AMD EPYC).", "ωB97X-D3(BJ) relaxations of an anion, with its vibrations, and its single points in four functionals and with spin–orbit coupling, in PySCF, 2 runs (1 to 3 atoms): 13 to 379 s each on 4 vCPUs (AMD EPYC).", "ωB97X-D3(BJ) relaxations of an anion, in PySCF (13 atoms): 40 s on 4 vCPUs (Intel Xeon)."]}